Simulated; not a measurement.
{"formula": "HfV4B2", "space_group": "Cmmm", "property": "magnetic moments under pressure", "method": {"name": "r²SCAN, from cells of slightly less and more volume with the shape and atoms relaxed, at 0 K", "program": "dft", "known_error": "In our tests of r²SCAN on three strongly magnetic metals, the net moment's fall with pressure was within 12% of the measured one in two of them, but three times too small in YFe₂, and in 29 crystals whose d ln m/d ln V was 1 or more, another meta-GGA found no magnetic order in half, and typically differed by a factor of two in the rest."}, "notes": ["The values leave out spin–orbit coupling."], "caution": "The crystal's structure or ground state is in some doubt; see the notes after the results.", "structure": {"cell": {"a": 3.407, "b": 14.444, "c": 3.408}, "sites": [["Hf", "2a", 0, 0, 0], ["V", "4i", 0, 0.3294, 0], ["V", "4j", 0, 0.1702, 0.5], ["B", "4j", 0, 0.4389, 0.5]], "relaxed_in": "r²SCAN", "starting_structure": "a calculated one from the Alexandria database"}, "values": {"log_moment_slope_with_log_volume": 15.6, "hydrostatic_bulk_modulus_GPa": 203}, "ground_state": {"method": "r²SCAN", "program": "dft", "energy_above_hull_meV_per_atom": 81, "magnetic_order": "ferrimagnetic", "kind_of_order_is_decided_in_this_method": false}, "notes_on_the_results": {"notes": ["With 2% less and more volume (steps of 0.02 in ln V), and the shape and atoms relaxed, in the same magnetic order, the pressure changes by +4.24 and −3.88 GPa, which is a bulk modulus of 203 GPa. Each 1% of volume changes a by 0.30%, b by 0.32% and c by 0.37%.", "The integral of the spin density's size, which is 0.17 μB per atom, changes by −32.23% when squeezed and by +30.10% when stretched, so d ln m/d ln V is 15.58. The net moment changes by +0.004 and −0.002 μB per formula unit.", "The remaining notes are on the crystal's structure and ground state.", "The magnetic order is undecided, since the lowest states are too close to rank with confidence. DFT often gives a metal weak moments that the real one lacks, so this one's may not be real."]}, "run_times": {"this_property": ["r²SCAN relaxation in a fixed cell, 7 runs (7 atoms, 1,188 k-points, spin-polarised): from 10 s (2 steps) to 41 s (3 steps) on 16 vCPUs, summing to 3.4 min."]}}